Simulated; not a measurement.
{"formula": "C9H8O4S", "space_group": "P-1", "property": "point defect", "of": {"defect": "N on O's site", "site": ["O", "2i", 0.2136, 0.933, 0.6228]}, "method": {"name": "HSE06 supercell at one k-point, with the atoms held where r²SCAN+rVV10 left them after a search in PBEsol, and corrected for its size", "program": "VASP 6.6.1, with our DFT code for the band gap and the permittivities, and pydefect 0.10.1 for the correction"}, "notes": ["Charges from +1 to −1 were calculated, in a supercell of 88 atoms whose images lie 9.5 Å apart. There, at one mean-value k-point, away from Γ, VASP relaxed twelve defect structures with PBEsol, and then, with r²SCAN+rVV10, the best at each charge that the defect held. A relaxation stops, often at its first step in the second functional, once it is predicted to gain under 4 meV more in the first or 8 meV in the second, and that gain is counted. One that runs out of steps may have up to 50 meV left. The size correction (after Kumagai and Oba) uses a static permittivity of 2.8 to 4.5 by axis. Of three sites it is on the one that is lowest at a charge of −1, by 0.01 and 0.14 eV in PBEsol. Its other charges were started only there, and on another site its levels may differ. Of the four sites that O has, only three were calculated.", "Only the nearest neighbours are listed, so longer bonds may be left out.", "The remaining notes are on the crystal's structure and ground state.", "In a crystal of molecules, the gap in r²SCAN+rVV10 was typically 35 to 45% narrower than by G₀W₀ in our tests."], "caution": "Some of these results are doubtful; see the notes after them.", "structure": {"cell": {"a": 4.93, "b": 9.193, "c": 10.487, "alpha": 69.69, "beta": 80.23, "gamma": 78.25}, "sites": [["C", "2i", 0.0872, 0.4215, 0.276], ["C", "2i", 0.0892, 0.2974, 0.7901], ["C", "2i", 0.0874, 0.7147, 0.2957], ["C", "2i", 0.0865, 0.4475, 0.8001], ["C", "2i", 0.2469, 0.9794, 0.8264], ["C", "2i", 0.2593, 0.4361, 0.3607], ["C", "2i", 0.2587, 0.584, 0.369], ["C", "2i", 0.2612, 0.4692, 0.8898], ["C", "2i", 0.3555, 0.9956, 0.6797], ["H", "2i", 0.0314, 0.9586, 0.8485], ["H", "2i", 0.0823, 0.3081, 0.2672], ["H", "2i", 0.102, 0.8265, 0.3043], ["H", "2i", 0.3718, 0.8754, 0.8904], ["H", "2i", 0.3023, 0.9407, 0.5266], ["H", "2i", 0.3931, 0.3339, 0.4188], ["H", "2i", 0.3944, 0.6006, 0.4322], ["H", "2i", 0.3697, 0.6166, 0.9539], ["O", "2i", 0.2136, 0.933, 0.6228], ["O", "2i", 0.2356, 0.6136, 0.8922], ["O", "2i", 0.4204, 0.3594, 0.9597], ["O", "2i", 0.4394, 0.9419, 0.3789], ["S", "2i", 0.307, 0.1321, 0.884]], "relaxed_in": "r²SCAN+rVV10", "starting_structure": "a measured one from the Crystallography Open Database"}, "values": {"host_band_gap_eV": 3.33, "stable_charges": [0, -1], "further_charges_may_be_stable": true, "transition_levels": [{"charges": "0/-1", "above_valence_band_eV": null, "below_conduction_band_eV": null}]}, "ground_state": {"method": "r²SCAN+rVV10", "program": "our DFT code", "energy_above_hull_meV_per_atom": 179, "magnetic_order": "none"}, "notes_on_the_results": {"notes": ["VASP then ran HSE06 on two of the defect's structures and on the perfect cell, with the atoms held. Those are the states that were stable in r²SCAN or might become so, and the hybrid hasn't tested any other charge. The valence-band top is the perfect cell's highest level, moved by r²SCAN's step from its k-point to the true top, and the gap of 3.3 eV is HSE06's by our DFT code.", "As the Fermi level rises through the gap, the defect's charge goes from 0 to −1. (0/−1) isn't settled: at a charge of 0, no state was found that holds its hole, but with a calculated band mass of 2.4 free-electron masses that would be bound too tightly for a hydrogen-like model. It isn't known whether the defect can turn positive.", "Counting from the valence-band top, the study from r²SCAN+rVV10's energies, in the same gap, has (0/−1) not settled.", "At a charge of −1, it has 1 H at 1.03 Å, where O had 1 H at 1.01 Å, and lies 0.3 Å off the site.", "In HSE06 some of the charge is in a band at a charge of 0, so that state is left out.", "At a charge of −1, HSE06 leaves a force of 0.8 eV/Å, net of any in the perfect cell, on an atom, so that state might gain up to some tenths of an eV by relaxing.", "These further numbers aren't settled. A state at a charge of 0 isn't counted, since some of the charge is in a band. If it is counted, then by HSE06's own states, at 0 and −1, (0/−1) lies 0.64 eV above the valence-band top. The energy of so spread a hole depends on the cell. At its one k-point, the perfect crystal's highest filled level lies 0.04 eV below the valence-band top, and the hole gains up to 0.15 eV by exchange with itself.", "HSE06 often makes so wide a gap too narrow, by a few tenths of an eV or, in the widest, by over 2 eV, so levels may lie further from one edge or both than is given, and one just inside the true gap may be missed.", "The remaining notes are on the crystal's structure and ground state.", "Its volume ends 7% smaller than in the measured structure from which it began. The calculation leaves out thermal and zero-point expansion."], "on_the_method": {"known_error": "Only two deep acceptors' levels were checked, which were 0.06 and 0.13 eV deeper than measured."}}, "run_times": {"this_property": ["Our DFT code, r²SCAN single point, 2 runs (44 atoms): 6 s (24 k-points) and 16 s (96 k-points) on 16 vCPUs (AMD EPYC).", "Our DFT code, r²SCAN single point with band energies, 4 runs (44 atoms): from 10 s (54 k-points, bands at 4 k-points) to 16 s (24 k-points, bands at 46 k-points) on 16 vCPUs, summing to 53 s.", "Our DFT code, HSE06 single point with band energies (44 atoms, 30 k-points, bands at 2 k-points): 2.8 min on 32 vCPUs (Intel Xeon).", "Our DFT code, r²SCAN DFPT Γ-point phonons, permittivity and Born charges with their ground state (44 atoms, 36 k-points, further k-points of its own for the field's response): 2.4 min on 16 vCPUs (Intel Xeon).", "pydefect, finite-size charge corrections, 13 runs: 2 to 4 s each on 4 vCPUs, summing to 35 s.", "Its runs, timed or not, include those on the perfect crystal, and the semilocal search for the defect's structures."]}}